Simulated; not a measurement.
{"formula": "Rb2NaPBr6", "space_group": "Fm-3m", "property": "effective masses", "method": {"name": "r²SCAN+rVV10 without spin–orbit coupling or phonons, as the bare bands' conductivity masses, averaged over each edge's carriers at 300 K", "program": "The DFT code and BoltzTraP2 26.3.1", "known_error": "In our tests against HSE06 with spin–orbit coupling, r²SCAN's mean masses were 8% off for the electrons of 12 semiconductors and 13% off for the holes of nine, which were mostly too light."}, "notes": ["The distance to the next band is the least at one k-point, among the states within 0.1 eV of the edge.", "The remaining notes are on the crystal's structure and ground state.", "The gap of a halide in r²SCAN+rVV10 is typically 25 to 35% too narrow, by our tests."], "values": {"electron_mass_mₑ": 0.42, "electron_density_of_states_mass_mₑ": 1.1, "effective_density_of_conduction_states_at_300_K_per_cm3": 2.7e+19, "conduction_bottom_at": "L", "distance_to_the_next_conduction_band_eV": 1.15, "hole_mass_mₑ": 2.0, "hole_density_of_states_mass_mₑ": 7.3, "effective_density_of_valence_states_at_300_K_per_cm3": 4.9e+20, "valence_top_at": "W", "distance_to_the_next_valence_band_eV": 0.45}, "structure": {"cell": {"a": 10.756}, "sites": [["Rb", "8c", 0.25, 0.25, 0.25], ["Na", "4a", 0, 0, 0], ["P", "4b", 0.5, 0.5, 0.5], ["Br", "24e", 0.2622, 0, 0]], "relaxed_in": "r²SCAN+rVV10", "starting_structure": "a calculated one from the Alexandria database"}, "ground_state": {"method": "r²SCAN+rVV10", "program": "dft", "energy_above_hull_meV_per_atom": 55, "magnetic_order": "none"}, "run_times": {"this_property": ["r²SCAN+rVV10 single point with band energies, 2 runs (10 atoms, 3×3×3 k-mesh, bands at 16 k-points): 11 to 15 s each on 4 vCPUs (Intel Xeon).", "r²SCAN+rVV10 single point with band energies, 4 runs (10 atoms, 3×3×3 k-mesh): from 6 s (bands at 89 k-points) to 10 s (bands at 320 k-points) on 16 vCPUs, summing to 32 s.", "BoltzTraP2, band interpolation and Boltzmann transport (10 atoms, 2 bands, 293 irreducible k-points): 10 s on 4 vCPUs (AMD EPYC).", "Together these used 11 vCPU-minutes."]}}